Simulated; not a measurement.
{"formula": "TaPd3", "space_group": "I4/mmm", "property": "relaxed structure and ground state", "method": {"name": "rev-vdW-DF2", "program": "VASP 6.6.1", "in_general": "The crystal is relaxed with density functional theory in VASP, a plane-wave PAW code, using rev-vdW-DF2, a nonlocal van der Waals functional, with spin. DFT starts from a learned potential's guess (PET-MAD or PET-OMat) where that lies near the starting structure, and from the starting structure too where the guess goes far. A few collinear magnetic orders are tried wherever a moment survives, and the relaxation keeps the starting symmetry unless such an order lowers it. All this is at 0 K, for perfectly ordered crystals, without zero-point energy, spin–orbit coupling or a Hubbard U. VASP gives the energies, forces and stresses, and our own optimiser moves the atoms and the cell, with the stress corrected for the finite cutoff."}, "structure": {"cell": {"a": 3.903, "c": 8.01}, "sites": [["Ta", "2a", 0, 0, 0], ["Pd", "2b", 0, 0, 0.5], ["Pd", "4d", 0, 0.5, 0.25]], "relaxed_in": "rev-vdW-DF2", "starting_structure": "a measured one from the Crystallography Open Database", "before_relaxation": {"space_group": "I4/mmm", "cell": {"a": 3.88, "c": 7.978}, "sites": [["Ta", "2a", 0, 0, 0], ["Pd", "2b", 0, 0, 0.5], ["Pd", "4d", 0, 0.5, 0.25]]}}, "values": {"volume_Å3_per_atom": 15.25, "density_g_per_cm3": 13.62, "formation_energy_eV_per_atom": -0.502, "band_gap_eV": 0.0, "magnetic_order": "none"}, "measured": ["Measured at an unlisted temperature: a = 3.880 Å and c = 7.978 Å (Transactions of the Metallurgical Society of AIME 227, 1028, 1963; COD 1523443). The relaxed volume is 1.6% larger."], "notes_on_the_results": {"notes": ["Relaxed TaPd₃: space group I4/mmm, 4 atoms in the primitive cell, 15.25 Å³ per atom, 13.62 g/cm³", "Neighbours: Ta has 12 Pd (4 at 2.76 and 8 at 2.80 Å) [cuboctahedron]. Pd1 has 4 Ta at 2.76 Å and 8 Pd at 2.80 Å [cuboctahedron]. Pd2 has 8 Pd (4 at 2.76 and 4 at 2.80 Å) and 4 Ta at 2.80 Å [cuboctahedron]. The shortest Ta–Ta distance is 3.90 Å.", "Formation energy: −0.502 eV per atom, from bcc Ta (space group Im-3m) and fcc Pd (space group Fm-3m, ferromagnetic in rev-vdW-DF2, unlike the real metal).", "Magnetism: no moments. No lower state came from starting with parallel spins.", "Band gap (rev-vdW-DF2): none, so it is a metal. The density of states at the Fermi level, averaged over about 0.1 eV, is 0.36 per eV per atom."]}, "run_times": {"this_calculation": ["VASP, rev-vdW-DF2 single point, 3 runs (4 atoms, light settings): from 19 s (400 k-points) to 31 s (400 k-points, spin-polarised) on 16 vCPUs, summing to 73 s.", "The learned potential PET-OMat, finite-difference Hessian to precondition DFT's relaxation, 2 runs (4 atoms): 10 to 11 s each on 4 vCPUs (AMD EPYC).", "VASP, rev-vdW-DF2 relaxation, 2 runs (4 atoms, 3 steps): 74 s (400 k-points) and 3.7 min (2,025 k-points) on 16 vCPUs (Intel Xeon).", "VASP, rev-vdW-DF2 single point with band energies (4 atoms, 800 k-points, bands at 199 k-points): 43 s on 16 vCPUs (AMD EPYC).", "Together these used 1.9 vCPU-hours."]}}